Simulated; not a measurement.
{"formula": "Sr2AgIn4Ga3", "space_group": "P-4m2", "property": "Bader charges", "method": {"name": "r²SCAN, with Bader's analysis of the density", "program": "our DFT code", "known_error": "In our tests on over 100 crystals, our DFT code's and VASP's mean charges of an element differed by 0.01 e in the median, and by about 0.3 e at most, in perchlorates, where our DFT code's match a calculation with all the electrons."}, "notes": ["Sites are numbered by element in the order of the structure's list, and are given only where an element's atoms differ by 0.05 e or more.", "A Bader charge is not an oxidation state: in a salt it's usually smaller, and in an alloy it also counts how the atoms share the space.", "Our own script averages the atoms' charges, and gives any maximum of the density on a bond between two like atoms of a non-metal or metalloid to those atoms.", "Electrons between the atoms, as in an electride, count as an atom's unless the density has a maximum there."], "structure": {"cell": {"a": 4.619, "c": 11.649}, "sites": [["Sr", "2g", 0, 0.5, 0.2471], ["Ag", "1a", 0, 0, 0], ["In", "1c", 0.5, 0.5, 0.5], ["In", "1d", 0, 0, 0.5], ["In", "2g", 0, 0.5, 0.8684], ["Ga", "1b", 0.5, 0.5, 0], ["Ga", "2g", 0, 0.5, 0.6399]], "relaxed_in": "r²SCAN", "starting_structure": "a calculated one from the Alexandria database"}, "values": {"mean_charges_e": {"Sr": 1.4, "Ag": -0.54, "In": -0.2, "Ga": -0.49}, "charges_of_unlike_sites_e": {"In1": -0.14, "In2": -0.13, "In3": -0.26, "Ga1": -0.29, "Ga2": -0.59}, "mean_basin_volumes_Å3": {"Sr": 21.0, "Ag": 25.0, "In": 26.9, "Ga": 24.6}}, "ground_state": {"method": "r²SCAN", "program": "our DFT code", "energy_above_hull_meV_per_atom": 34, "magnetic_order": "none"}, "run_times": {"this_property": ["Our DFT code, r²SCAN single point with Bader charges (10 atoms, 384 k-points): 42 s on 4 vCPUs (AMD EPYC)."]}}